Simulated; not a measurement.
{"formula": "HoAu3Al7", "space_group": "R-3c", "property": "orbital make-up of the electronic states", "method": {"name": "r²SCAN, with Löwdin's projections of the states", "program": "our DFT code", "known_error": "In our tests on 61 crystals, our DFT code and VASP agreed within 0.05 eV on a centre and 1 point on a share nine times in ten, but another choice of orbitals often changes a share by 10 to 60% of itself, and typically moves a centre by 0.1 eV, or by 0.3 for an early metal's d and 0.7 for a metal's p."}, "notes": ["Our DFT code projects the states on free atoms' orbitals, made orthogonal by Löwdin's method, and our own script averages over energy, so counts and shares are approximate.", "A shell's centre is the mean energy of the middle 80% of its filled states, over all its element's atoms, and its marks are the means around their 10% and 90% points. Its count includes its share of the bonds, so a formally empty shell has one too.", "Energies are from the Fermi level, and states are counted down to −12 eV, or −17 for Ho 5d and Al 3p. A shell may have gaps between its marks, so its centre is a mean and needn't be a level. Weight in a distant band can pull a mark far out, and the centre too.", "Densities of states are of both spins, and are converged to about 5%, except beside narrow peaks and in dips. Those at the Fermi level are averaged over about 0.1 eV, so beside a steep edge they take in its tail.", "The rest of the states lies in shells that aren't named, such as most elements' outer s, or in no orbital, as between the atoms. Most metals' empty p shells aren't projected on, so their neighbours' counts and shares take in part of that weight.", "The d shell of Ho is wide enough to take in part of the neighbours' states, so its weight in the filled states and at the Fermi level can be too high.", "These states are calculated without spin–orbit coupling, which would split Au 5d.", "The remaining notes are on the crystal's structure and ground state.", "Ho is calculated as trivalent, with its 4f electrons held in the core, so their moment and levels are left out. Its PAW file is pslibrary's, regenerated with an added f projector that was set by agreement with VASP.", "The ground state's values with spin–orbit coupling are our DFT code's without it, plus the changes that VASP finds in r²SCAN, since our DFT code can't add it with our PAW files that hold 4f electrons in the core."], "structure": {"cell": {"a": 8.04, "c": 20.932}, "sites": [["Ho", "6b", 0, 0, 0], ["Au", "18e", 0.3255, 0, 0.25], ["Al", "6a", 0, 0, 0.25], ["Al", "36f", 0.01, 0.2052, 0.1371]], "relaxed_in": "r²SCAN", "starting_structure": "a measured one from the Crystallography Open Database"}, "values": {"filled_shells": {"Ho 5d": {"electrons_per_atom": 2.3, "centre_eV": -2.55, "lower_mark_eV": -7.0, "upper_mark_eV": -0.5}, "Au 5d": {"electrons_per_atom": 9.5, "centre_eV": -6.18, "lower_mark_eV": -7.1, "upper_mark_eV": -4.8}, "Al 3p": {"electrons_per_atom": 2.3, "centre_eV": -3.87, "lower_mark_eV": -8.3, "upper_mark_eV": -0.8}}, "states_at_the_fermi_level_per_eV_per_atom": 0.18, "mean_states_per_eV_per_atom_in_ranges_from_the_fermi_level": {"−1.5 to 0 eV": 0.39, "−0.3 to 0 eV": 0.22, "0 to 0.3 eV": 0.15, "0 to 1.5 eV": 0.23}, "shares_at_the_fermi_level_percent": {"Al 3p": 55, "Ho 5d": 14, "Au 5d": 5, "the rest": 25}, "states_at_the_fermi_level_per_eV_per_atom_of_its_element": {"Ho 5d": 0.28, "Au 5d": 0.035, "Al 3p": 0.16}}, "ground_state": {"method": "r²SCAN", "program": "our DFT code", "energy_above_hull_meV_per_atom": 0, "magnetic_order_without_4f_moments": "none"}, "notes_on_the_results": {"notes": ["Within 1.5 eV of the Fermi level the density of states, per eV and atom and averaged over about 0.1 eV, is highest (0.51) at −0.70 eV. It stays above half of that from −2.73 to −0.28 eV, which reaches beyond those 1.5 eV. Within 1.5 eV of the Fermi level it is lowest (0.057) at +0.70 eV."]}, "run_times": {"this_property": ["Our DFT code, r²SCAN single point with density of states (22 atoms, 6×6×6 k-mesh, 10×10×10 k-mesh for the density of states): 53 s on 16 vCPUs (AMD EPYC)."]}}